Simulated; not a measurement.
{"series": "dissociative adsorption, as the crystal changes (reaction: C₃H₈(g) → CH(CH₃)₂* + H*; face: (0001)-2×2 with metal adatoms; cover of the other sites: none; site: an adatom and the nearest rest atom)", "what_changes": "the crystal", "about": "These values are gathered from the members' own records, and the series may have further members that aren't given here. A pair of members is compared in the methods that have both. The methods disagree on it if two put it in opposite orders, each by more than any stated margin, and it's otherwise too close to tell if one is within that margin. Signs are counted likewise. A percentage is null where the mean size is within the margin. Agreement between methods doesn't show that they're right.", "quantities": [{"quantity": "the barrier from the lowest earlier minimum on the surface to the saddle, in eV", "methods_and_checks": ["Plane-wave PAW DFT on slabs in the DFT code, with no zero-point terms. A learned potential proposed the structures, r²SCAN+rVV10 converged them, and any other method is a single point on those. This sort of step missed our check against measurements. Against 3 measured activation energies of hydrides' and HCl's sticking on Si(001) and Ge(001), with zero-point terms added and the lowest of our mechanisms for each, r²SCAN+rVV10 was off by 0.33 eV on average (98% of their mean size), and too low in each. On the same structures the error was 0.26 eV (77%) in HSE06-D3(BJ), 0.21 eV (62%) in rev-vdW-DF2, 0.19 eV (57%) in RPBE. An apparent activation energy of sticking is only a rough measure of the saddle's energy from the gas. RPBE has no dispersion term, so can put a state that dispersion binds, as it does a large adsorbed molecule, far too high. The methods' agreement is therefore also counted without it."], "members": [{"member": "AlN, at an adatom and the nearest rest atom (bare Al and bare Al)", "note": "Its own record lists a doubt. In its lowest product a bond of the surface's own has opened. Its reaction energy is for the product in which CH(CH₃)₂ goes to the Al adatom and H to the Al rest atom, and its other values are for a path on which CH(CH₃)₂ goes to the Al rest atom and H to the Al adatom.", "r²SCAN+rVV10": 1.04, "HSE06-D3(BJ)": 0.98, "rev-vdW-DF2": 1.01, "RPBE": 1.63, "ωB97M-V": 1.22}, {"member": "GaN, at an adatom and the nearest rest atom (bare Ga and bare Ga)", "note": "Its own record lists a doubt. In its lowest product a bond of the surface's own has opened. Its reaction energy is for the product in which CH(CH₃)₂ goes to the Ga adatom and H to the Ga rest atom, and its other values are for a path on which CH(CH₃)₂ goes to the Ga rest atom and H to the Ga adatom.", "r²SCAN+rVV10": 1.45, "HSE06-D3(BJ)": 1.51, "rev-vdW-DF2": 1.5, "RPBE": 1.9}, {"member": "InN, at an adatom and the nearest rest atom (bare In and bare In)", "note": "Its own record lists a doubt. One of its states has partly filled levels, and so no true spin state.", "r²SCAN+rVV10": 1.79, "HSE06-D3(BJ)": 1.88, "rev-vdW-DF2": 1.71, "RPBE": 1.79}], "agreement": {"margin": 0.03, "all methods but RPBE": {"on_each_member's_sign": {"agree": 3, "disagree": 0}, "on_each_pair's_order": {"agree": 3, "disagree": 0}}, "all methods": {"on_each_member's_sign": {"agree": 3, "disagree": 0}, "on_each_pair's_order": {"agree": 2, "disagree": 1}}, "HSE06-D3(BJ) against r²SCAN+rVV10": {"on_each_member's_sign": {"agree": 3, "disagree": 0}, "on_each_pair's_order": {"agree": 3, "disagree": 0}, "mean_difference": 0.03, "mean_absolute_difference_as_percent_of_the_mean_size": 4.9, "mean_absolute_difference_in_changes_between_members_as_percent_of_their_mean_size": 20.0}, "rev-vdW-DF2 against r²SCAN+rVV10": {"on_each_member's_sign": {"agree": 3, "disagree": 0}, "on_each_pair's_order": {"agree": 3, "disagree": 0}, "mean_difference": -0.02, "mean_absolute_difference_as_percent_of_the_mean_size": 3.7, "mean_absolute_difference_in_changes_between_members_as_percent_of_their_mean_size": 17.3}, "RPBE against r²SCAN+rVV10": {"on_each_member's_sign": {"agree": 3, "disagree": 0}, "on_each_pair's_order": {"agree": 2, "disagree": 1}, "mean_difference": 0.347, "mean_absolute_difference_as_percent_of_the_mean_size": 24.3, "mean_absolute_difference_in_changes_between_members_as_percent_of_their_mean_size": 78.7}}}, {"quantity": "the largest rise on the whole way from the reactants to the products, any desorption included, in eV", "methods_and_checks": ["Plane-wave PAW DFT on slabs in the DFT code, with no zero-point terms. A learned potential proposed the structures, r²SCAN+rVV10 converged them, and any other method is a single point on those. This sort of step missed our check against measurements. Against 3 measured activation energies of hydrides' and HCl's sticking on Si(001) and Ge(001), with zero-point terms added and the lowest of our mechanisms for each, r²SCAN+rVV10 was off by 0.33 eV on average (98% of their mean size), and too low in each. On the same structures the error was 0.26 eV (77%) in HSE06-D3(BJ), 0.21 eV (62%) in rev-vdW-DF2, 0.19 eV (57%) in RPBE. An apparent activation energy of sticking is only a rough measure of the saddle's energy from the gas. RPBE has no dispersion term, so can put a state that dispersion binds, as it does a large adsorbed molecule, far too high. The methods' agreement is therefore also counted without it."], "members": [{"member": "AlN, at an adatom and the nearest rest atom (bare Al and bare Al)", "note": "Its own record lists a doubt. In its lowest product a bond of the surface's own has opened. Its reaction energy is for the product in which CH(CH₃)₂ goes to the Al adatom and H to the Al rest atom, and its other values are for a path on which CH(CH₃)₂ goes to the Al rest atom and H to the Al adatom.", "r²SCAN+rVV10": 1.04, "HSE06-D3(BJ)": 0.98, "rev-vdW-DF2": 1.01, "RPBE": 1.7, "ωB97M-V": 1.22}, {"member": "GaN, at an adatom and the nearest rest atom (bare Ga and bare Ga)", "note": "Its own record lists a doubt. In its lowest product a bond of the surface's own has opened. Its reaction energy is for the product in which CH(CH₃)₂ goes to the Ga adatom and H to the Ga rest atom, and its other values are for a path on which CH(CH₃)₂ goes to the Ga rest atom and H to the Ga adatom.", "r²SCAN+rVV10": 1.45, "HSE06-D3(BJ)": 1.51, "rev-vdW-DF2": 1.5, "RPBE": 2.22}, {"member": "InN, at an adatom and the nearest rest atom (bare In and bare In)", "note": "Its own record lists a doubt. One of its states has partly filled levels, and so no true spin state.", "r²SCAN+rVV10": 1.79, "HSE06-D3(BJ)": 1.88, "rev-vdW-DF2": 1.71, "RPBE": 2.03}], "agreement": {"margin": 0.03, "all methods but RPBE": {"on_each_member's_sign": {"agree": 3, "disagree": 0}, "on_each_pair's_order": {"agree": 3, "disagree": 0}}, "all methods": {"on_each_member's_sign": {"agree": 3, "disagree": 0}, "on_each_pair's_order": {"agree": 2, "disagree": 1}}, "HSE06-D3(BJ) against r²SCAN+rVV10": {"on_each_member's_sign": {"agree": 3, "disagree": 0}, "on_each_pair's_order": {"agree": 3, "disagree": 0}, "mean_difference": 0.03, "mean_absolute_difference_as_percent_of_the_mean_size": 4.9, "mean_absolute_difference_in_changes_between_members_as_percent_of_their_mean_size": 20.0}, "rev-vdW-DF2 against r²SCAN+rVV10": {"on_each_member's_sign": {"agree": 3, "disagree": 0}, "on_each_pair's_order": {"agree": 3, "disagree": 0}, "mean_difference": -0.02, "mean_absolute_difference_as_percent_of_the_mean_size": 3.7, "mean_absolute_difference_in_changes_between_members_as_percent_of_their_mean_size": 17.3}, "RPBE against r²SCAN+rVV10": {"on_each_member's_sign": {"agree": 3, "disagree": 0}, "on_each_pair's_order": {"agree": 2, "disagree": 1}, "mean_difference": 0.557, "mean_absolute_difference_as_percent_of_the_mean_size": 39.0, "mean_absolute_difference_in_changes_between_members_as_percent_of_their_mean_size": 70.7}}}, {"quantity": "the saddle's energy from the gas, in eV", "methods_and_checks": ["Plane-wave PAW DFT on slabs in the DFT code, with no zero-point terms. A learned potential proposed the structures, r²SCAN+rVV10 converged them, and any other method is a single point on those. This sort of step missed our check against measurements. Against 3 measured activation energies of hydrides' and HCl's sticking on Si(001) and Ge(001), with zero-point terms added and the lowest of our mechanisms for each, r²SCAN+rVV10 was off by 0.33 eV on average (98% of their mean size), and too low in each. On the same structures the error was 0.26 eV (77%) in HSE06-D3(BJ), 0.21 eV (62%) in rev-vdW-DF2, 0.19 eV (57%) in RPBE. An apparent activation energy of sticking is only a rough measure of the saddle's energy from the gas. RPBE has no dispersion term, so can put a state that dispersion binds, as it does a large adsorbed molecule, far too high. The methods' agreement is therefore also counted without it."], "members": [{"member": "AlN, at an adatom and the nearest rest atom (bare Al and bare Al)", "note": "Its own record lists a doubt. In its lowest product a bond of the surface's own has opened. Its reaction energy is for the product in which CH(CH₃)₂ goes to the Al adatom and H to the Al rest atom, and its other values are for a path on which CH(CH₃)₂ goes to the Al rest atom and H to the Al adatom.", "r²SCAN+rVV10": 0.74, "HSE06-D3(BJ)": 0.62, "rev-vdW-DF2": 0.76, "RPBE": 1.7, "ωB97M-V": 0.89}, {"member": "GaN, at an adatom and the nearest rest atom (bare Ga and bare Ga)", "note": "Its own record lists a doubt. In its lowest product a bond of the surface's own has opened. Its reaction energy is for the product in which CH(CH₃)₂ goes to the Ga adatom and H to the Ga rest atom, and its other values are for a path on which CH(CH₃)₂ goes to the Ga rest atom and H to the Ga adatom.", "r²SCAN+rVV10": 1.1, "HSE06-D3(BJ)": 1.07, "rev-vdW-DF2": 1.21, "RPBE": 2.22}, {"member": "InN, at an adatom and the nearest rest atom (bare In and bare In)", "note": "Its own record lists a doubt. One of its states has partly filled levels, and so no true spin state.", "r²SCAN+rVV10": 1.36, "HSE06-D3(BJ)": 1.35, "rev-vdW-DF2": 1.38, "RPBE": 2.03}], "agreement": {"margin": 0.03, "all methods but RPBE": {"on_each_member's_sign": {"agree": 3, "disagree": 0}, "on_each_pair's_order": {"agree": 3, "disagree": 0}}, "all methods": {"on_each_member's_sign": {"agree": 3, "disagree": 0}, "on_each_pair's_order": {"agree": 2, "disagree": 1}}, "HSE06-D3(BJ) against r²SCAN+rVV10": {"on_each_member's_sign": {"agree": 3, "disagree": 0}, "on_each_pair's_order": {"agree": 3, "disagree": 0}, "mean_difference": -0.0533, "mean_absolute_difference_as_percent_of_the_mean_size": 5.0, "mean_absolute_difference_in_changes_between_members_as_percent_of_their_mean_size": 17.7}, "rev-vdW-DF2 against r²SCAN+rVV10": {"on_each_member's_sign": {"agree": 3, "disagree": 0}, "on_each_pair's_order": {"agree": 3, "disagree": 0}, "mean_difference": 0.05, "mean_absolute_difference_as_percent_of_the_mean_size": 4.7, "mean_absolute_difference_in_changes_between_members_as_percent_of_their_mean_size": 14.5}, "RPBE against r²SCAN+rVV10": {"on_each_member's_sign": {"agree": 3, "disagree": 0}, "on_each_pair's_order": {"agree": 2, "disagree": 1}, "mean_difference": 0.917, "mean_absolute_difference_as_percent_of_the_mean_size": 85.9, "mean_absolute_difference_in_changes_between_members_as_percent_of_their_mean_size": 72.6}}}, {"quantity": "the adsorption energy, in eV", "methods_and_checks": ["Plane-wave PAW DFT on slabs in the DFT code, with no zero-point terms. A learned potential proposed the structures, r²SCAN+rVV10 converged them, and any other method is a single point on those. This sort of step missed our check against measurements. Against 3 measured activation energies of hydrides' and HCl's sticking on Si(001) and Ge(001), with zero-point terms added and the lowest of our mechanisms for each, r²SCAN+rVV10 was off by 0.33 eV on average (98% of their mean size), and too low in each. On the same structures the error was 0.26 eV (77%) in HSE06-D3(BJ), 0.21 eV (62%) in rev-vdW-DF2, 0.19 eV (57%) in RPBE. An apparent activation energy of sticking is only a rough measure of the saddle's energy from the gas. RPBE has no dispersion term, so can put a state that dispersion binds, as it does a large adsorbed molecule, far too high. The methods' agreement is therefore also counted without it."], "members": [{"member": "AlN, at an adatom and the nearest rest atom (bare Al and bare Al)", "note": "Its own record lists a doubt. In its lowest product a bond of the surface's own has opened. Its reaction energy is for the product in which CH(CH₃)₂ goes to the Al adatom and H to the Al rest atom, and its other values are for a path on which CH(CH₃)₂ goes to the Al rest atom and H to the Al adatom.", "r²SCAN+rVV10": -0.3, "HSE06-D3(BJ)": -0.36, "rev-vdW-DF2": -0.25, "RPBE": 0.07, "ωB97M-V": -0.33}, {"member": "GaN, at an adatom and the nearest rest atom (bare Ga and bare Ga)", "note": "Its own record lists a doubt. In its lowest product a bond of the surface's own has opened. Its reaction energy is for the product in which CH(CH₃)₂ goes to the Ga adatom and H to the Ga rest atom, and its other values are for a path on which CH(CH₃)₂ goes to the Ga rest atom and H to the Ga adatom.", "r²SCAN+rVV10": -0.36, "HSE06-D3(BJ)": -0.44, "rev-vdW-DF2": -0.29, "RPBE": 0.31}, {"member": "InN, at an adatom and the nearest rest atom (bare In and bare In)", "note": "Its own record lists a doubt. One of its states has partly filled levels, and so no true spin state.", "r²SCAN+rVV10": -0.44, "HSE06-D3(BJ)": -0.54, "rev-vdW-DF2": -0.33, "RPBE": 0.24}], "agreement": {"margin": 0.03, "all methods but RPBE": {"on_each_member's_sign": {"agree": 3, "disagree": 0}, "on_each_pair's_order": {"agree": 3, "disagree": 0}}, "all methods": {"on_each_member's_sign": {"agree": 0, "disagree": 3}, "on_each_pair's_order": {"agree": 1, "disagree": 2}}, "HSE06-D3(BJ) against r²SCAN+rVV10": {"on_each_member's_sign": {"agree": 3, "disagree": 0}, "on_each_pair's_order": {"agree": 3, "disagree": 0}, "mean_difference": -0.08, "mean_absolute_difference_as_percent_of_the_mean_size": 21.8, "mean_absolute_difference_in_changes_between_members_as_percent_of_their_mean_size": 28.6}, "rev-vdW-DF2 against r²SCAN+rVV10": {"on_each_member's_sign": {"agree": 3, "disagree": 0}, "on_each_pair's_order": {"agree": 3, "disagree": 0}, "mean_difference": 0.0767, "mean_absolute_difference_as_percent_of_the_mean_size": 20.9, "mean_absolute_difference_in_changes_between_members_as_percent_of_their_mean_size": 42.9}, "RPBE against r²SCAN+rVV10": {"on_each_member's_sign": {"agree": 0, "disagree": 3}, "on_each_pair's_order": {"agree": 1, "disagree": 2}, "mean_difference": 0.573, "mean_absolute_difference_as_percent_of_the_mean_size": 156.4, "mean_absolute_difference_in_changes_between_members_as_percent_of_their_mean_size": 221.4}}}, {"quantity": "the reaction energy, in eV", "methods_and_checks": ["Plane-wave PAW DFT on slabs in the DFT code, with no zero-point terms. A learned potential proposed the structures, r²SCAN+rVV10 converged them, and any other method is a single point on those. This sort of step missed our check against measurements. Against 3 measured activation energies of hydrides' and HCl's sticking on Si(001) and Ge(001), with zero-point terms added and the lowest of our mechanisms for each, r²SCAN+rVV10 was off by 0.33 eV on average (98% of their mean size), and too low in each. On the same structures the error was 0.26 eV (77%) in HSE06-D3(BJ), 0.21 eV (62%) in rev-vdW-DF2, 0.19 eV (57%) in RPBE. An apparent activation energy of sticking is only a rough measure of the saddle's energy from the gas. RPBE has no dispersion term, so can put a state that dispersion binds, as it does a large adsorbed molecule, far too high. The methods' agreement is therefore also counted without it."], "members": [{"member": "AlN, at an adatom and the nearest rest atom (bare Al and bare Al)", "note": "Its own record lists a doubt. In its lowest product a bond of the surface's own has opened. Its reaction energy is for the product in which CH(CH₃)₂ goes to the Al adatom and H to the Al rest atom, and its other values are for a path on which CH(CH₃)₂ goes to the Al rest atom and H to the Al adatom.", "r²SCAN+rVV10": -0.78, "HSE06-D3(BJ)": -0.86, "rev-vdW-DF2": -0.75, "RPBE": -0.28}, {"member": "GaN, at an adatom and the nearest rest atom (bare Ga and bare Ga)", "note": "Its own record lists a doubt. In its lowest product a bond of the surface's own has opened. Its reaction energy is for the product in which CH(CH₃)₂ goes to the Ga adatom and H to the Ga rest atom, and its other values are for a path on which CH(CH₃)₂ goes to the Ga rest atom and H to the Ga adatom.", "r²SCAN+rVV10": -0.64, "HSE06-D3(BJ)": -0.68, "rev-vdW-DF2": -0.47, "RPBE": -0.06}, {"member": "InN, at an adatom and the nearest rest atom (bare In and bare In)", "note": "Its own record lists a doubt. One of its states has partly filled levels, and so no true spin state.", "r²SCAN+rVV10": -0.1, "HSE06-D3(BJ)": -0.17, "rev-vdW-DF2": 0.06, "RPBE": 0.44}], "agreement": {"margin": 0.03, "all methods but RPBE": {"on_each_member's_sign": {"agree": 2, "disagree": 1}, "on_each_pair's_order": {"agree": 3, "disagree": 0}}, "all methods": {"on_each_member's_sign": {"agree": 2, "disagree": 1}, "on_each_pair's_order": {"agree": 3, "disagree": 0}}, "HSE06-D3(BJ) against r²SCAN+rVV10": {"on_each_member's_sign": {"agree": 3, "disagree": 0}, "on_each_pair's_order": {"agree": 3, "disagree": 0}, "mean_difference": -0.0633, "mean_absolute_difference_as_percent_of_the_mean_size": 12.5, "mean_absolute_difference_in_changes_between_members_as_percent_of_their_mean_size": 5.9}, "rev-vdW-DF2 against r²SCAN+rVV10": {"on_each_member's_sign": {"agree": 2, "disagree": 1}, "on_each_pair's_order": {"agree": 3, "disagree": 0}, "mean_difference": 0.12, "mean_absolute_difference_as_percent_of_the_mean_size": 23.7, "mean_absolute_difference_in_changes_between_members_as_percent_of_their_mean_size": 20.6}, "RPBE against r²SCAN+rVV10": {"on_each_member's_sign": {"agree": 2, "disagree": 1}, "on_each_pair's_order": {"agree": 3, "disagree": 0}, "mean_difference": 0.54, "mean_absolute_difference_as_percent_of_the_mean_size": 106.6, "mean_absolute_difference_in_changes_between_members_as_percent_of_their_mean_size": 11.8}}}]}